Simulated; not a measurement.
{"material": "amorphous SiO₂/largely crystalline HfO₂ with an oxide layer of 75% Sm and 25% Ti", "family": "dipole layers between amorphous silica and largely crystalline hafnia", "design": {"dopant": "Ti", "codopant": "Sm", "share": 75}, "added_cations_1e14_per_cm2": {"Sm": 5.44, "Ti": 1.81}, "method": "Learned potentials made this structure. NEP89 quenched the two films, and PET-MAD relaxed them, and then, with every mass set to 25 u, melted the middle of the stack at 5000 K, held it at 3200 K for 4.5 ps, cooled it to 1400 K in 9 ps and then to 100 K, and relaxed it. r²SCAN in our DFT code at 500 eV (PAW, Γ point, dipole correction) then relaxed it for up to 12 steps, towards 0.12 eV/Å. Atoms tagged 0 stayed where the potentials put them, and those tagged 2 moved as one body. The undoped stacks' and crystalline oxides' values were calculated beforehand in our DFT code, with the same PAW files. A threshold shift is the vacuum step of a blank, which is the same stack with a layer of HfO₂, less this stack's. The learned potential is poor for open 4f shells, so it melted Y in place of Sm, and only the DFT relaxation tells the two apart. There Sm is trivalent, with its 4f electrons held in the core, so their levels are left out of the gap.", "check_against_measurements": "This method missed its check: for six elements, differences between mean shifts were 0.32 V off, where 0.25 was allowed and predicting no change gives 0.44. That supports a large change's direction, and not its size. The other quantities are unchecked. No measured shift was compared for Sm. Measured with Ti alone, in other stacks: about +0.25 V for 1 nm of its oxide (Maeng et al., Applied Physics Letters 96, 082905, 2010).", "limits": "There is no silicon channel, gate metal or fixed charge, and the layer was put at the interface by hand. The potentials have no explicit long-range electrostatics. PET-MAD's energies favour large dipoles more than r²SCAN's do, so it probably exaggerates differences between layers. The slab's free faces can set its gap. The melt's height is fixed by an assumed volume for each oxide, which the added thickness mostly repeats.", "note": "This is one small glass. Its step scatters from glass to glass by 0.6 to 1.2 V, depending on the layer, so only the mean of many is a prediction. A state's shares are as our DFT code divides it among the atoms, and another division would give other shares.", "caution": "Some of these results are doubtful; see the notes after them.", "zero_of_the_shifts": "The blank only adds HfO₂ to HfO₂, which should shift nothing, yet its vacuum step lies 0.26 ± 0.05 V from that of the stack with no layer, for an unknown cause. So the zero of these shifts is unsure by about that much, and those from the blank were mostly more negative than the measured ones.", "threshold_shift_of_all_cells_V": {"mean": -0.375, "standard_error": 0.073, "cells": 128, "mean_from_the_stack_with_no_layer": -0.11}, "r2SCAN": {"vacuum_step_hafnia_less_silica_eV": -0.992, "slab_gap_eV": 3.121, "highest_filled_state_shares": {"Si": 0.0, "O": 0.94, "Hf": 0.05, "Sm": 0.0, "Ti": 0.0}, "lowest_empty_state_shares": {"Si": 0.01, "O": 0.23, "Hf": 0.03, "Sm": 0.01, "Ti": 0.73}, "threshold_shift_V": -0.921, "largest_force_left_eV_per_angstrom": 0.073, "dopants": {"Sm": {"effective_coordination_number": 5.56, "oxygen_bond_angstrom": 2.342, "share_of_its_oxygens_on_Si": 0.7, "share_of_its_oxygens_on_Hf": 0.48}, "Ti": {"effective_coordination_number": 3.69, "oxygen_bond_angstrom": 1.841, "share_of_its_oxygens_on_Si": 0.25, "share_of_its_oxygens_on_Hf": 0.75}}, "Si_O_Si_bridges": 39, "oxygens_on_one_Si": 18, "O_O_bonds": 0}, "structure_from_the_learned_potentials": {"cell_angstrom": [10.5, 10.5, 29.0], "elements": "Si Si O O O O Si Si O Si Si Si O O Si O O O O O Si Si Si O Si Si O O Si Si O Si O O O O O Si Si O O O O O O O O O O O Si O Si O O O Si O O O Si O O O O O O O O Si Si O O O O O O O O Hf Hf O Hf Hf O O Hf O O Hf Hf O O O Hf O O O O O O O Hf O O Hf Hf Hf Hf O O Hf Hf O O O Hf Hf O O O O O O Hf O O Hf Hf O O O O Hf O O Hf O O O Hf O Hf O Sm Sm Ti O O O O O O Sm O Sm O O Sm Ti O O Sm O O", "tags": "010100010111011111010101011000001110111100011011101101011010000110011010122222112222222112211212121211111112222112212221112122121212211111221111111111111111111111111", "positions_angstrom": [[0.085, 1.847, 6.18], [1.105, 8.216, 9.228], [5.733, 1.923, 8.842], [8.89, 4.358, 12.551], [9.48, 2.924, 5.548], [9.494, 8.159, 6.119], [8.336, 3.964, 6.175], [1.111, 10.335, 11.478], [6.788, 7.422, 5.89], [2.712, 2.67, 11.21], [6.917, 2.001, 9.941], [6.136, 10.43, 12.299], [6.843, 3.628, 5.601], [5.811, 7.254, 12.207], [4.634, 7.974, 11.283], [1.155, 7.095, 13.617], [0.342, 4.561, 14.737], [9.975, 10.218, 11.564], [8.656, 5.58, 6.071], [9.284, 7.63, 12.279], [0.212, 9.227, 6.471], [8.588, 4.376, 10.953], [4.4, 2.756, 8.447], [7.194, 6.45, 14.275], [8.275, 7.118, 6.551], [8.782, 7.22, 9.631], [1.593, 9.22, 10.402], [4.267, 8.167, 5.108], [3.259, 9.254, 5.858], [3.869, 7.798, 8.227], [1.657, 8.867, 5.747], [5.261, 3.991, 5.862], [8.648, 0.778, 14.829], [8.29, 5.84, 10.345], [3.893, 2.411, 12.276], [4.216, 2.88, 5.236], [4.923, 9.554, 11.693], [6.67, 3.611, 16.243], [9.07, 9.774, 15.281], [3.504, 3.041, 9.77], [1.594, 2.156, 5.63], [10.28, 0.24, 5.984], [2.362, 7.375, 8.655], [4.73, 7.914, 9.632], [1.729, 1.306, 11.122], [8.092, 7.309, 8.172], [8.313, 1.573, 9.262], [1.918, 3.986, 11.691], [7.137, 3.477, 10.741], [3.715, 9.208, 7.429], [5.683, 6.523, 13.665], [8.267, 8.642, 10.222], [5.203, 6.975, 5.787], [4.876, 5.115, 13.379], [8.313, 3.641, 7.756], [7.549, 9.676, 12.509], [8.817, 9.037, 11.705], [0.012, 2.103, 7.781], [10.419, 7.178, 9.608], [4.516, 6.73, 7.227], [3.172, 1.799, 5.907], [5.078, 5.465, 5.162], [3.427, 1.845, 7.518], [1.633, 9.836, 12.964], [9.681, 3.624, 9.975], [3.462, 0.288, 5.351], [4.916, 3.97, 7.474], [5.798, 0.751, 13.66], [6.454, 1.185, 11.263], [9.313, 2.744, 8.649], [1.164, 8.654, 13.984], [0.502, 9.185, 8.089], [5.542, 2.477, 16.601], [4.43, 4.317, 22.079], [1.953, 2.562, 23.837], [4.762, 6.067, 23.891], [10.012, 2.56, 23.891], [1.953, 6.064, 23.837], [8.092, 0.612, 18.046], [9.575, 6.274, 18.38], [3.319, 9.564, 22.364], [7.202, 9.566, 23.835], [5.907, 7.813, 23.465], [0.656, 4.309, 23.466], [4.43, 0.815, 22.08], [1.902, 7.815, 21.878], [0.655, 7.811, 23.465], [0.57, 6.102, 19.908], [10.069, 9.862, 16.54], [0.658, 0.81, 23.467], [8.57, 9.563, 22.364], [8.14, 3.228, 16.887], [2.726, 2.608, 16.322], [9.682, 0.812, 22.079], [3.996, 2.652, 18.103], [7.152, 7.81, 21.878], [5.239, 1.14, 18.869], [1.953, 9.562, 23.837], [8.434, 6.222, 20.027], [7.204, 6.066, 23.838], [3.079, 6.095, 20.151], [3.052, 9.559, 20.217], [1.413, 4.134, 16.409], [4.809, 9.684, 16.607], [3.066, 8.018, 18.003], [1.732, 7.828, 19.714], [9.412, 2.44, 18.362], [3.319, 6.066, 22.364], [5.905, 0.813, 23.466], [4.761, 9.563, 23.891], [7.2, 2.562, 23.836], [4.31, 9.733, 18.534], [9.575, 9.531, 18.54], [10.013, 6.061, 23.889], [1.902, 4.314, 21.881], [0.188, 0.821, 18.344], [8.569, 2.56, 22.365], [8.57, 6.061, 22.363], [4.759, 2.567, 23.892], [8.316, 9.554, 20.21], [4.94, 7.319, 14.968], [10.491, 4.4, 18.01], [9.68, 4.309, 22.08], [8.253, 2.343, 20.014], [3.319, 2.566, 22.364], [7.152, 0.813, 21.879], [0.433, 2.654, 19.89], [5.904, 4.315, 23.467], [7.033, 7.027, 16.342], [7.15, 4.315, 21.881], [5.667, 7.121, 18.021], [1.902, 0.816, 21.879], [9.68, 7.812, 22.077], [6.936, 7.645, 19.78], [10.063, 8.927, 14.302], [0.276, 7.848, 18.185], [6.999, 0.708, 19.766], [3.004, 2.537, 20.097], [4.431, 7.815, 22.077], [10.012, 9.561, 23.89], [1.599, 0.873, 19.862], [5.67, 6.212, 20.388], [1.541, 4.344, 19.817], [5.851, 9.382, 19.738], [6.35, 0.453, 15.751], [1.465, 0.67, 16.423], [3.355, 7.647, 16.115], [5.159, 4.079, 18.824], [2.788, 0.681, 18.157], [6.279, 5.128, 16.484], [8.138, 7.935, 18.08], [7.009, 3.257, 14.656], [0.14, 2.412, 16.306], [9.215, 2.951, 14.727], [2.126, 8.912, 15.323], [5.772, 3.046, 12.809], [2.652, 4.379, 18.141], [2.59, 6.084, 15.917], [2.613, 5.586, 12.896], [4.669, 5.774, 19.053], [0.55, 9.53, 20.001], [7.654, 9.016, 15.594], [9.452, 6.301, 13.901], [3.302, 7.254, 11.797], [8.892, 6.243, 16.343]]}, "structure_after_r2SCAN": {"cell_angstrom": [10.5, 10.5, 29.0], "elements": "Si Si O O O O Si Si O Si Si Si O O Si O O O O O Si Si Si O Si Si O O Si Si O Si O O O O O Si Si O O O O O O O O O O O Si O Si O O O Si O O O Si O O O O O O O O Si Si O O O O O O O O Hf Hf O Hf Hf O O Hf O O Hf Hf O O O Hf O O O O O O O Hf O O Hf Hf Hf Hf O O Hf Hf O O O Hf Hf O O O O O O Hf O O Hf Hf O O O O Hf O O Hf O O O Hf O Hf O Sm Sm Ti O O O O O O Sm O Sm O O Sm Ti O O Sm O O", "tags": "010100010111011111010101011000001110111100011011101101011010000110011010122222112222222112211212121211111112222112212221112122121212211111221111111111111111111111111", "positions_angstrom": [[0.085, 1.847, 6.18], [1.106, 8.212, 9.214], [5.733, 1.923, 8.842], [9.057, 4.392, 12.417], [9.48, 2.924, 5.548], [9.494, 8.159, 6.119], [8.336, 3.964, 6.175], [1.157, 10.413, 11.388], [6.788, 7.422, 5.89], [2.617, 2.819, 11.136], [6.931, 2.019, 9.909], [6.182, 10.451, 12.266], [6.843, 3.628, 5.601], [6.023, 7.287, 12.026], [4.752, 7.973, 11.218], [1.386, 7.146, 13.36], [0.859, 4.575, 14.384], [10.021, 10.369, 11.505], [8.656, 5.58, 6.071], [9.405, 7.741, 12.051], [0.212, 9.227, 6.471], [8.631, 4.423, 10.867], [4.4, 2.756, 8.447], [7.433, 6.558, 14.102], [8.275, 7.118, 6.551], [8.796, 7.275, 9.626], [1.598, 9.235, 10.375], [4.267, 8.167, 5.108], [3.259, 9.254, 5.858], [3.869, 7.798, 8.227], [1.657, 8.867, 5.747], [5.261, 3.991, 5.862], [8.952, 0.775, 14.542], [8.272, 5.891, 10.32], [3.648, 2.836, 12.406], [4.216, 2.88, 5.236], [4.979, 9.553, 11.685], [7.048, 3.746, 16.016], [9.367, 9.8, 15.059], [3.583, 3.062, 9.797], [1.594, 2.156, 5.63], [10.28, 0.24, 5.984], [2.362, 7.375, 8.655], [4.786, 7.955, 9.574], [1.764, 1.384, 11.051], [8.092, 7.309, 8.172], [8.334, 1.567, 9.267], [1.722, 4.115, 11.366], [7.189, 3.495, 10.694], [3.715, 9.208, 7.429], [5.922, 6.599, 13.504], [8.326, 8.772, 10.097], [5.203, 6.975, 5.787], [5.129, 5.188, 13.311], [8.313, 3.641, 7.756], [7.62, 9.744, 12.428], [8.88, 9.159, 11.578], [0.012, 2.103, 7.781], [10.428, 7.164, 9.563], [4.516, 6.73, 7.227], [3.172, 1.799, 5.907], [5.078, 5.465, 5.162], [3.427, 1.845, 7.518], [1.746, 9.97, 12.863], [9.717, 3.66, 9.915], [3.462, 0.288, 5.351], [4.916, 3.97, 7.474], [5.85, 0.797, 13.61], [6.42, 1.21, 11.213], [9.313, 2.744, 8.649], [1.397, 8.67, 13.785], [0.502, 9.185, 8.089], [5.847, 2.684, 16.314], [4.874, 4.385, 21.786], [2.397, 2.63, 23.544], [5.206, 6.135, 23.598], [10.456, 2.628, 23.599], [2.397, 6.132, 23.545], [8.483, 0.658, 17.747], [9.973, 6.329, 18.113], [3.763, 9.632, 22.071], [7.646, 9.634, 23.543], [6.351, 7.881, 23.173], [1.1, 4.377, 23.174], [4.874, 0.883, 21.787], [2.346, 7.883, 21.586], [1.099, 7.878, 23.172], [0.999, 6.153, 19.619], [10.413, 9.935, 16.267], [1.102, 0.878, 23.174], [9.014, 9.631, 22.071], [8.49, 3.271, 16.642], [3.135, 2.672, 16.011], [10.126, 0.879, 21.786], [4.381, 2.718, 17.827], [7.596, 7.878, 21.586], [5.717, 1.142, 18.405], [2.397, 9.63, 23.544], [8.865, 6.318, 19.767], [7.648, 6.134, 23.546], [3.526, 6.149, 19.858], [3.467, 9.614, 19.939], [1.794, 4.161, 16.133], [5.05, 9.686, 16.328], [3.398, 8.087, 17.741], [2.126, 7.883, 19.438], [9.841, 2.5, 18.058], [3.763, 6.134, 22.071], [6.349, 0.881, 23.174], [5.205, 9.631, 23.598], [7.644, 2.63, 23.543], [4.706, 9.747, 18.288], [9.992, 9.593, 18.262], [10.457, 6.129, 23.596], [2.346, 4.381, 21.588], [0.6, 0.872, 18.066], [9.013, 2.628, 22.072], [9.014, 6.129, 22.071], [5.203, 2.635, 23.599], [8.736, 9.641, 19.923], [5.202, 7.424, 14.775], [10.875, 4.462, 17.725], [10.124, 4.377, 21.787], [8.685, 2.392, 19.716], [3.763, 2.634, 22.071], [7.596, 0.88, 21.587], [0.857, 2.719, 19.596], [6.348, 4.382, 23.175], [7.383, 7.122, 16.149], [7.594, 4.383, 21.588], [6.024, 7.275, 17.826], [2.346, 0.884, 21.586], [10.124, 7.88, 21.784], [7.349, 7.734, 19.524], [10.287, 8.855, 14.115], [0.666, 7.902, 17.904], [7.422, 0.774, 19.475], [3.434, 2.586, 19.826], [4.875, 7.883, 21.784], [10.456, 9.629, 23.598], [2.006, 0.938, 19.579], [6.142, 6.248, 20.143], [1.962, 4.399, 19.542], [6.259, 9.47, 19.505], [6.685, 0.561, 15.736], [1.937, 0.68, 16.066], [3.654, 7.699, 15.873], [5.551, 4.092, 18.634], [3.216, 0.75, 17.903], [6.641, 5.24, 16.358], [8.536, 8.003, 17.827], [7.345, 3.411, 14.43], [0.519, 2.468, 16.035], [9.571, 2.946, 14.343], [2.402, 8.916, 15.076], [5.795, 3.068, 12.776], [3.038, 4.399, 17.852], [2.902, 6.116, 15.669], [2.76, 5.402, 12.837], [5.129, 5.812, 18.823], [0.967, 9.589, 19.72], [7.964, 9.064, 15.423], [9.724, 6.339, 13.689], [3.475, 7.214, 11.762], [9.23, 6.282, 16.103]]}, "notes_on_the_results": {"known_limit": "Where our DFT code holds a lanthanide's 4f shell in the core, it uses pslibrary's PAW files with an added f projector. That projector was set by agreement with VASP, so a repeat in VASP isn't wholly independent. "}, "run_times": ["melt and quench of 2 cells with the learned potential PET-MAD, 64 runs (165 atoms): 2,816 to 5,030 s each on 4 vCPUs (AMD EPYC, Intel Xeon).", "r²SCAN relaxation in our DFT code, 128 runs (165 atoms): 167 to 1,316 s each on 16 vCPUs (AMD EPYC, Intel Xeon).", "HSE06 single point in our DFT code, 4 runs (165 atoms): 504 to 948 s each on 16 vCPUs (AMD EPYC, Intel Xeon)."]}